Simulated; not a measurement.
{"formula": "C12H8B2I2", "space_group": "C2/m", "property": "band gap", "method": {"name": "HSE06, without phonons or spin–orbit coupling, but for the values that name the coupling", "program": "dft", "known_error": ""}, "notes": ["HSE06's band edges were sought on its k-mesh, at points where the ground state's bands lie at or near their edges, and where its own levels pointed to a narrower gap. So a place that symmetry doesn't fix is usually taken from those bands, and is only rough.", "The change that spin–orbit coupling makes to the gap is from HSE06 made self-consistent with it.", "Coordinates of k are in the reciprocal axes of the conventional cell."], "values": {"band_gap_eV": 2.36, "gap_type": "indirect", "valence_top_at": "zone-boundary point k = (0, 1, 0)", "conduction_bottom_at": "Γ", "least_direct_gap_eV": 2.48, "least_direct_gap_at": "near k = (0, 0.17, 0)", "band_gap_with_spin_orbit_eV": 2.24, "least_direct_gap_with_spin_orbit_eV": 2.37}, "structure": {"cell": {"a": 10.044, "b": 14.305, "c": 4.149, "beta": 93.05}, "sites": [["C", "8j", 0.0573, 0.2348, 0.4134], ["C", "8j", 0.0601, 0.4049, 0.4152], ["C", "8j", 0.1151, 0.3191, 0.331], ["H", "8j", 0.1017, 0.1692, 0.3435], ["H", "8j", 0.2048, 0.3182, 0.1965], ["B", "4i", 0.3761, 0, 0.6629], ["I", "4i", 0.185, 0, 0.8866]], "relaxed_in": "r²SCAN+rVV10", "starting_structure": "a measured one from the Crystallography Open Database"}, "ground_state": {"method": "r²SCAN+rVV10", "program": "dft", "energy_above_hull_meV_per_atom": 131, "band_gap_eV": 1.79, "band_gap_with_spin_orbit_eV": 1.66, "magnetic_order": "none"}, "notes_on_the_results": {"notes": ["The remaining notes are on the crystal's structure and ground state.", "Its volume ends 6% smaller than in the measured structure from which it began. The calculation leaves out thermal and zero-point expansion."]}, "run_times": {"this_property": ["HSE06 single point with band energies, 2 runs (24 atoms): 13 s (16 k-points, bands at 1 k-point) and 20 s (45 k-points, bands at 7 k-points) on 16 vCPUs (AMD EPYC).", "HSE06+SOC single point with band energies (24 atoms, 16 k-points, bands at 1 k-point): 59 s on 16 vCPUs (AMD EPYC).", "Together these used 25 vCPU-minutes."]}}